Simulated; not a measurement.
{"fragment": "SiI3N(C(CH3)(NCH3))(CH3)", "formula": "SiC4H9N2I3", "face": "NiSi(111)", "about": "Part of a network of reactions for the thermal atomic layer deposition of NiSi on itself. The slab was cut from the crystal at rev-vdW-DF2's lattice (a = 5.156, b = 3.364, c = 5.600 Å), and is 8.2 Å thick, with its lowest 57% of atoms held and Ni and Si outermost. In rev-vdW-DF2 it had the lowest surface energy, by only 1 to 3%, of 39 endings of 9 low-index faces that aren't polar, each in its smallest cell, at chemical potentials midway between those of the film's equilibria with its two neighbouring solids. In rev-vdW-DF2's tests of this slab with Cl, CO and an adatom, a finer k-mesh than the energies' moved an energy of adsorption by up to 0.01 eV (0.8%), a wider cell (where the site was the same) by 0.009 eV (0.7%), and more held layers by 0.03 eV (2.3%), where the percentages are of those energies' mean size.", "method": "Plane-wave PAW DFT. rev-vdW-DF2 made the structures and vibrations, from starts that learned potentials proposed, and r²SCAN+rVV10, optB88-vdW and RPBE are single points on those structures. optB88-vdW is close kin to rev-vdW-DF2, so their agreement shows little, and RPBE has no dispersion, so it binds large fragments too weakly. A star marks what is adsorbed. Each fragment is alone in its cell on a clean face, where a film that grows is crowded and rough. Energies are electronic, with no zero-point energy unless they say so. The slab is Ni56Si64, with its lowest 68 atoms held, in a cell of 1.54 nm² by 27.5 Å, with a dipole correction. Its k-mesh is 2×2 shifted for structures and 3×3 shifted for energies, which are extrapolated from a Gaussian smearing of 0.2 eV. Each energy had a search for lower electronic states. rev-vdW-DF2's also tested for a magnet, and the other methods have spin only where it found one. Free molecules and solids were relaxed in rev-vdW-DF2 too, in cells and meshes of their own, and each method has one cutoff for them and the slab. Atoms count as bonded within 1.22 times the sum of their covalent radii plus 0.1 Å, and hollows of different stacking aren't told apart. Wavenumbers are with the slab held still, so by the reduced mass the stretch of a bond to one of its atoms is too low, by up to about half where that atom is much the lighter.", "search": "The learned potential PET-MAD relaxed 112 starts, which were made by bringing the free molecule down onto the face, so a form that lies behind a barrier isn't among them. It then tried 96 changes to the lowest. Another learned potential relaxed 144 more starts. DFT relaxed 4 of the proposed structures.", "known_errors": ["Against 9 binding energies of H, O and small molecules on Ru, Rh and Ir, derived from measurements, the mean absolute error was 0.33 eV (29% of the mean size) in rev-vdW-DF2, 0.49 (43%) in r²SCAN+rVV10, 0.33 (29%) in optB88-vdW and 0.29 (25%) in RPBE. In rev-vdW-DF2, all of them were too strong. RPBE's error is mostly that of NH₃ and two alkanes, which it binds too weakly or not at all. In rev-vdW-DF2, 7 differences between them of over 0.2 eV (0.61 on average) were 25% off, and 100% had the right sign. So rev-vdW-DF2 missed our pass mark (0.2 eV and 25%, with differences under 50% off and 85% right in sign). Trends between faces are barely tested. No measured case had a halogen, a precursor or a large ligand, or was on Mo or a compound.", "A random 75 early fragments were searched again, about three times as hard and from another seed. In rev-vdW-DF2 that found a state over 0.1 eV lower (3% of a mean formation energy) in 6 of them, by at most 0.8 eV. The larger ones among them had had about 50 to 65 starts on PET-MAD, where later ones have 112."], "adsorption_energy_eV": {"reaction": "SiI3N(C(CH3)(NCH3))(CH3)(g) → SiI3N(C(CH3)(NCH3))(CH3)*", "rev-vdW-DF2": -1.2, "r²SCAN+rVV10": -1.41, "optB88-vdW": -1.34, "RPBE": 0.88, "range": "2.29 eV, 190% of their mean size (0.21 eV without RPBE)", "signs": "differ, but only by RPBE's"}, "formation_energy_eV": {"reaction": "4 CH4(g) + 2 NH3(g) + SiH4(g) + 3 HI(g) → SiI3N(C(CH3)(NCH3))(CH3)* + 10 H2(g)", "rev-vdW-DF2": 0.63, "r²SCAN+rVV10": 0.92, "optB88-vdW": 0.35, "RPBE": 4.18, "range": "3.83 eV, 252% of their mean size (0.57 eV without RPBE)", "signs": "agree"}, "desorption": {"about": "Whole, by detailed balance with an ideal gas, assuming that every collision sticks with no barrier, on 15 sites a nm². It may react sooner. The adsorbate's atoms vibrate harmonically on a rigid slab, with imaginary modes and those under 50 cm⁻¹ raised to that, which understates the entropy of what is loosely bound.", "°C": [200, 300, 400], "rev-vdW-DF2_zero_point_change_on_adsorbing_eV": -0.01, "free_energy_of_adsorption_at_10_Pa_eV": {"rev-vdW-DF2": [0.45, 0.8, 1.14], "r²SCAN+rVV10": [0.24, 0.59, 0.93], "optB88-vdW": [0.31, 0.65, 1.0]}, "log10_rate_constant_per_s": {"rev-vdW-DF2": [8.4, 10.5, 12.0], "r²SCAN+rVV10": [6.1, 8.7, 10.4], "optB88-vdW": [6.9, 9.3, 10.9], "range": [2.3, 1.8, 1.6]}, "unbound_at_this_structure_or_too_weakly_bound_for_a_rate_in": ["RPBE"]}, "in_rev-vdW-DF2": {"bonded": "N to 1 Si; C to 1 Si; I to 1 Si", "bonds_to_the_slab_Å": {"N5–Si(s)": [1.77], "C6–Si(s)": [2.08], "I19–Si(s)": [3.03]}, "own_bonds_Å": {"C1–N5": 1.47, "N5–C6": 1.47, "C6–C7": 1.53, "C6–N11": 1.52, "N11–C12": 1.47, "N11–Si16": 1.72, "Si16–I17": 2.48, "Si16–I18": 2.48, "Si16–I19": 2.52}, "bader_charge_e": -1.15, "bader_charges_e": {"C1": 0.32, "N5": -1.38, "C6": 0.13, "C7": 0.0, "N11": -1.44, "C12": 0.31, "Si16": 2.02, "I17": -0.42, "I18": -0.44, "I19": -0.36}, "work_function_eV": {"clean": 4.92, "with_it": 4.42}, "largest_move_of_a_slab_atom_Å": 0.28, "wavenumbers_cm-1": "15 21 24 41 50 56 77 83 95 115 131 159 167 184 212 222 243 272 282 307 339 374 380 395 439 482 628 688 828 840 1010 1025 1033 1069 1073 1086 1105 1175 1185 1354 1396 1402 1411 1417 1428 1430 1436 1457 2815 2898 2937 2956 2967 2990 3002 3012 3025", "poses_and_their_eV_above_it_on_the_structures_mesh": [["N to 1 Si; C to 1 Si; I to 1 Si", 0.0], ["N to 1 Ni and 1 Si; C to 1 Si", 0.08]], "structure_Å": "C1 0.00 0.00 2.67; H2 -0.16 -0.45 3.67; H3 -0.37 1.04 2.69; H4 1.08 0.03 2.48; N5 -0.63 -0.79 1.61; C6 -2.02 -1.24 1.82; C7 -2.83 -0.18 2.56; H8 -2.53 -0.13 3.62; H9 -2.68 0.81 2.11; H10 -3.91 -0.39 2.52; N11 -2.05 -2.52 2.63; C12 -0.77 -3.22 2.81; H13 -0.35 -3.55 1.84; H14 -0.92 -4.13 3.41; H15 -0.03 -2.59 3.32; Si16 -3.37 -3.26 3.43; I17 -3.35 -5.74 3.28; I18 -3.38 -2.67 5.84; I19 -5.67 -2.62 2.62; Si(s) 0.19 -0.97 0.05; Si(s) -2.69 -1.71 -0.09; Si(s) -5.40 -3.95 -0.08"}, "doubts": ["Some of these results are doubtful; see the notes after them."], "notes_on_the_results": {"doubts": ["In DFT 2 of its 4 starts didn't stay whole, and the lowest of those became SiIN(C(CH3)(NCH3))(CH3)* + 2 I*, so this minimum may be a high and short-lived one, whose energy is no guide to how strongly the face binds it."]}, "run_times": ["a search for a fragment's poses with the learned potential PET-MAD (139 atoms): 1,394 s on 16 vCPUs (AMD EPYC).", "relaxations with a learned potential, and not DFT (139 atoms): 41 s on one shared H100.", "rev-vdW-DF2 relaxation of a slab, 5 runs (120 to 139 atoms): 55 to 1,888 s each on 16 vCPUs (AMD EPYC, Intel Xeon).", "rev-vdW-DF2 single point on a slab, with a search for lower electronic states, 4 runs (120 to 139 atoms): 36 to 1,003 s each on 16 vCPUs (AMD EPYC).", "r²SCAN+rVV10 single point on a slab, with a search for lower electronic states, 2 runs (120 to 139 atoms): 214 to 260 s each on 16 vCPUs (AMD EPYC).", "optB88-vdW single point on a slab, with a search for lower electronic states, 2 runs (120 to 139 atoms): 69 to 112 s each on 16 vCPUs (AMD EPYC).", "RPBE single point on a slab, with a search for lower electronic states, 2 runs (120 to 139 atoms): 54 to 111 s each on 16 vCPUs (AMD EPYC).", "rev-vdW-DF2 force constants of an adsorbate by finite differences in the DFT code, 4 runs (139 atoms): 887 to 2,221 s each on 16 vCPUs (AMD EPYC, Intel Xeon)."]}